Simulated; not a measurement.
{"formula": "YCuBi2", "space_group": "P4/nmm", "property": "electric field gradients and quadrupole couplings", "method": {"name": "r²SCAN+rVV10", "program": "dft", "known_error": "In our tests on 74 crystals, 83 quadrupole couplings of various elements lay typically 10% from the measured ones, and within 25% four times in five, though small ones can be far off."}, "notes": ["The gradients are for atoms at rest. Vzz is the tensor's principal value of largest size. A coupling is the size of eQVzz/h, for the isotope's tabulated quadrupole moment Q (Stone, IAEA, INDC(NDS)-0833, 2021, and for Bi arXiv:2503.19488). A site's number counts its element's sites in the structure's order. The gradients are calculated with harder PAW data than usual, which can change the gradients at elements other than Bi by about a tenth.", "Spin–orbit coupling is left out, which can move the gradients at and beside Bi. In our tests it moved some heavy elements' by next to nothing, and Bi's in Bi₂Se₃ by over half."], "caution": "Some of these results are doubtful; see the notes after them.", "values": {"sites": {"Y": {"Vzz_1e21_V_per_m2": -1.43, "asymmetry": 0.0}, "Cu": {"Vzz_1e21_V_per_m2": null}, "Bi1": {"Vzz_1e21_V_per_m2": -65.1, "asymmetry": 0.0, "Vzz_axis": "along c", "isotope": "209Bi", "quadrupole_coupling_size_MHz": 665, "highest_NQR_line_MHz": 111}, "Bi2": {"Vzz_1e21_V_per_m2": 25.5, "asymmetry": 0.0, "Vzz_axis": "along c", "isotope": "209Bi", "quadrupole_coupling_size_MHz": 260, "highest_NQR_line_MHz": 43.3}}}, "structure": {"origin_choice": 2, "cell": {"a": 4.482, "c": 9.66}, "sites": [["Y", "2c", 0.25, 0.25, 0.2387], ["Cu", "2a", 0.75, 0.25, 0], ["Bi", "2b", 0.75, 0.25, 0.5], ["Bi", "2c", 0.25, 0.25, 0.8371]], "relaxed_in": "r²SCAN+rVV10", "starting_structure": "a calculated one from the Open Quantum Materials Database"}, "ground_state": {"method": "r²SCAN+rVV10", "program": "dft", "energy_above_hull_meV_per_atom": 77, "magnetic_order": "none"}, "notes_on_the_results": {"notes": ["In 10²¹ V/m², Vzz comes out as −0.05 (asymmetry 0.00) at Cu. That isn't given as a value, since it changes much with the k-points.", "By Löwdin's projections, Bi1's p orbital along the axis of Vzz holds 1.34 electrons, and the two across it 1.01 each on average; Bi2's p orbital along the axis of Vzz holds 1.23 electrons, and the two across it 1.31 each on average. These counts move charge from anions to cations, so they compare only between sites with like neighbours, and to about 0.03 electron. In our tests such counts followed large changes of a gradient, but not always those of about 10%.", "At Y, a coarser mesh of k-points may change the gradient by up to a quarter, or by 0.04 × 10²¹ V/m² where it is small."]}, "run_times": {"this_property": ["r²SCAN+rVV10 single point with electric field gradients, 2 runs (8 atoms, 800 eV cutoff): 32 s (968 k-points) and 36 s (1,944 k-points) on 16 vCPUs (AMD EPYC).", "r²SCAN+rVV10 single point (8 atoms, 486 k-points): 24 s on 4 vCPUs (AMD EPYC).", "Together these used 20 vCPU-minutes."]}}